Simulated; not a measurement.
{"formula": "LaFeSn3", "space_group": "I4mm", "property": "plasma frequency and Fermi velocity", "method": {"name": "r²SCAN", "program": "The DFT code and BoltzTraP2 26.3.1", "known_error": "In our tests on 28 metals, its plasma frequencies missed the measured ones by 13% in the median and were mostly too high, most of all in the magnets Fe and FeSn, at 1.7 and 2.6 times the measured."}, "notes": ["BoltzTraP2 interpolated the bands from 399 irreducible k-points. The sums over the Fermi surface are at 300 K, without spin–orbit coupling. The plasma frequency is Drude's, unscreened. All electrons are taken to have one mean free path λ, which isn't calculated. Correlations that make electrons heavier are left out.", "These are the figures of the magnetic order that is given, and can change much with that order.", "The remaining notes are on the crystal's structure and ground state.", "r²SCAN puts the magnetic metals Cr, Fe and Co too low in energy beside many of their compounds, so one that has been made can seem unstable, most of all where that element is among its competing phases. r²SCAN puts grey tin, the reference for Sn, about 0.1 eV per atom too far below white tin, the metal (against the real difference in Mehl et al., arXiv:2010.07168). So a metal's formation energy can be about 0.1 eV too high for each Sn atom, as our fit to measured intermetallics also finds, with a wide scatter. That changes its energy above the hull only where elemental Sn is a competing phase.", "r²SCAN can give a metal moments that are too large, or that the real one lacks, and can choose the wrong order."], "structure": {"cell": {"a": 4.804, "c": 10.773}, "sites": [["La", "2a", 0, 0, 0], ["Fe", "2a", 0, 0, 0.3125], ["Sn", "2a", 0, 0, 0.5441], ["Sn", "4b", 0, 0.5, 0.2343]], "relaxed_in": "r²SCAN", "starting_structure": "a calculated one from the Alexandria database"}, "values": {"plasma_frequency_eV": 3.35, "rms_fermi_velocity_1e5_m_per_s": 4.91, "resistivity_times_mean_free_path_1e-16_ohm_m2": 24.2, "lowest_plasma_frequency_eV": 3.17, "highest_plasma_frequency_eV": 3.43, "resistivity_times_mean_free_path_along_best_axis_1e-16_ohm_m2": 23.4, "resistivity_times_mean_free_path_along_worst_axis_1e-16_ohm_m2": 26.0, "spin_polarisation_of_current_percent": 39}, "ground_state": {"method": "r²SCAN", "program": "dft", "energy_above_hull_meV_per_atom": 124, "magnetic_order": "ferromagnetic"}, "notes_on_the_results": {"notes": ["The plasma frequency is 3.43 eV in the ab plane and 3.17 along c, with a root mean square of 3.35.", "The resistivity times λ is 23.4 × 10⁻¹⁶ Ω m² in the ab plane and 26.0 along c, with a harmonic mean of 24.2.", "The mean plasma frequency is 2.79 eV for the majority spin and 1.85 eV for the minority spin, which add in squares. In these sums the two spins have 0.18 and 0.26 states per eV and atom, with root-mean-square velocities of 6.44 and 3.51 × 10⁵ m/s. With one relaxation time, the current's spin polarisation is 39%, in favour of the majority spin."]}, "run_times": {"this_property": ["r²SCAN single point with band energies (5 atoms, 800 k-points, bands at 66 k-points, spin-polarised): 29 s on 4 vCPUs (AMD EPYC).", "r²SCAN single point with band energies, 4 runs (5 atoms, 800 k-points, spin-polarised): from 9 s (bands at 153 k-points) to 41 s (bands at 399 k-points) on 16 vCPUs, summing to 1.9 min.", "BoltzTraP2, band interpolation and Boltzmann transport, 3 runs (5 atoms, 8 bands): from 7 s (66 irreducible k-points) to 7 s (399 irreducible k-points) on 4 vCPUs (AMD EPYC), summing to 21 s.", "Together these used 34 vCPU-minutes."]}}